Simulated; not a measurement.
{"property": "binding of a point defect to a dislocation", "host": "Ge", "host_structure": "diamond-cubic", "dislocation": "90° Shockley partial", "burgers_vector": "1/6⟨112⟩, 2.32 Å long", "line": "⟨110⟩", "glide_plane": "{111}", "form": "glide set, with the single-period reconstruction, which in r²SCAN lies 0.05 eV/Å above the lowest form found", "defect": "interstitial Ge", "series": ["Interstitials at the 90° Shockley partial (single period) in Ge, by defect", "Interstitial Ge at the dislocations of Ge, by dislocation", "Interstitial Ge at the 90° Shockley partial (single period) in diamond-cubic elements, by host"], "definition": "The defect's energy in the perfect crystal less that at its best place found at the core, each over the same cell without it, so that a positive value means attraction. The defect is defined by the atoms added and removed, and may take any shape. The main value has the Fermi level at the middle of each method's own gap, and on each side the charge that HSE06 makes stable there, among those found. The cores' own bands keep their filling.", "cell": "A periodic cell of 576 atoms, 16.1 Å long along the line, has two straight dislocations of opposite sign, joined by a ribbon of intrinsic stacking fault. Each lies 20 Å from the nearest other, and the cell was strained to cancel its mean stress, except along the line. One dislocation takes the defect.", "method": "Plane-wave PAW DFT in our DFT code, at 0 K, with no vibrations or spin–orbit coupling. Every run has a cutoff of 330 eV (the middle of its fade, and below the program's default for many elements), with our DFT code's larger frozen core for Ge, and Gaussian smearing of 0.01 eV. r²SCAN relaxed the structures, at its own lattice. The values in HSE06 and a dielectric-dependent r²SCAN hybrid (5.6% exact exchange, which is 1/ε∞ in r²SCAN) are single points on those. Each supercell's energy follows our DFT code's search for lower electronic states, magnetic ones included. The reference is a perfect supercell of 576 atoms with the same length along the line. Forces are under 0.02 eV/Å, at the k-point (¼, ¼, ¼). Charged cells have Kumagai and Oba's correction, with r²SCAN's static permittivity (a mean of 17.7), and the two cells are aligned by the potential at the atoms farthest from the cores. A charge counts only where our own test finds its carriers bound to the defect, and not spread through the cell or along a core. A carrier that only a hybrid's own relaxation would trap is missed.", "search": "At the core the learned potential PET-MAD made 96 relaxations, from unlike hollows and other places and from random leaps. At each charge of the main search another learned potential relaxed 76 starts. DFT relaxed 20 structures: the lowest of those, and at other charges its own lowest. The perfect crystal was searched likewise, with 5 in DFT.", "known_errors": "This kind of calculation missed its small check against measurements. In Si, r²SCAN binds neutral O 44% and neutral B 90% more strongly than measured, and neutral Au 53% more weakly, though measurements average over sites. A weaker check of sites, mostly against images of nitride alloys, passed with 9 of 10: in eight cases in GaN, AlN and diamond (four from one experiment) r²SCAN puts the solute on the observed side of the core, as its size alone would, and in GaN it picks the dislocation that gathers more Al, but not the one that gathers more Mg. Binding energies in other hosts, and the charge levels, are unchecked. In 15 repeats, a cell with 1.8 times the atoms changed r²SCAN's binding by 0.025 eV (3%) on average, and by up to 0.08 eV (20%) for a charged dopant in GaAs. In 5, a longer line changed it by 0.016 eV (1%) on average. In 29 random cases, two searches from different seeds, one twice as wide and neither with exchanges of atoms, gave main values within 0.05 eV in 25. For a vacancy and an interstitial in SiC they differed by 0.6 and 0.7 eV (19 and 66%). In 6 cases the energy at some charge differed by over 0.1 eV, so the other charges and the levels are less sure. On 67 bindings in 14 semiconductors, r²SCAN in VASP differed by 0.024 eV (2%) on average, and at most by 0.18 eV (43%), for Cu in InP. That leaves out five in which VASP ended in another spin state, and those in which it gave no value. In 58 tests of r²SCAN, PBEsol and RPBE on small cells, these settings gave forces within 0.5% of those at 600 eV with the default cores.", "doubts": ["Some of these results are doubtful; see the notes after them."], "charge": {"at_the_core": 0, "in_the_perfect_crystal": 0}, "charge_levels": {"about": "Transitions between the charges that count, in eV above the perfect crystal's valence edge, so with no shallow, hydrogen-like ones. HSE06 has only the charges that r²SCAN makes stable, or nearly so, in or near its gap, at the core or in the crystal. The core's are given only within the window in which the clean core stays neutral, as judged by the clean array's bands and by opening a bond to trap two carriers.", "r²SCAN": {"crystal's_gap": 0.34, "in_the_perfect_crystal": {"+2/0": 0.17}, "window": [0.02, 0.25], "at_the_core": {"0/−1": 0.21}}, "HSE06": {"crystal's_gap": 0.77, "in_the_perfect_crystal": {"+2/0": 0.34}, "window": [0.04, 0.61], "at_the_core": {"0/−1": 0.45, "−1/−2": 0.57}}}, "structures_in_r²SCAN": {"about": "Of the main states. Atoms are given in Å from the middle of the defect, with z along the line, and at the core y normal to {111}. The crystal's nearest neighbours are 2.46 Å apart. An interstitial's clean site is the six nearest atoms of the clean cell.", "clean_core": {"period_ang": 4.02, "in_8.03_ang_of_line": {"rings_of_3_4_5_or_7_atoms": {"5": 2, "7": 6}, "atoms_without_their_four_usual_neighbours": {}}, "shortest_and_longest_bonds_ang": {"Ge–Ge": [2.4, 2.56]}, "least_and_greatest_bond_angle_deg": [96, 134]}, "at_the_core": {"ang_from_the_core's_middle": 1.4, "side": "level with its middle", "clean_site's_Voronoi_volume_percent_over_the_crystal's": 0.5, "electron's_potential_energy_at_the_clean_site_over_the_far_atoms'_eV": 0.03, "nearest_atoms": "3 Ge at 1.69–2.07 Å from the defect's middle", "host_atoms_that_moved_over_0.3_bonds": 4, "moment_added_to_the_cell_muB": 0.0, "atoms": ["Ge 1.44 0.70 -0.53", "Ge -0.46 -0.04 -1.73", "Ge 1.21 -0.42 1.62", "Ge 0.60 -2.71 0.90", "Ge -2.77 -0.38 -1.23", "Ge -0.35 0.63 3.09", "Ge 0.66 3.04 -1.08", "Ge -3.66 0.62 0.78", "Ge -2.62 -0.23 2.78", "Ge 3.63 -0.23 -1.23", "Ge -0.76 3.82 0.83", "Ge -1.71 -3.51 0.82", "Ge 1.57 -3.49 -1.21", "Ge -0.23 -0.47 -4.02", "Ge 0.35 3.01 2.89", "Ge -2.85 -2.82 -1.22", "Ge 0.41 -2.78 -3.28", "Ge 3.49 -0.42 2.66"]}, "in_the_perfect_crystal": {"nearest_atoms": "4 Ge at 1.25–2.30 Å from the defect's middle", "host_atoms_that_moved_over_0.3_bonds": 1, "moment_added_to_the_cell_muB": 0.0, "relaxation_volume_from_the_cell's_pressure_ang3": 23.7, "atoms": ["Ge -0.72 -1.02 0.00", "Ge 0.76 1.08 0.00", "Ge 0.64 -0.40 -2.17", "Ge 0.64 -0.40 2.17", "Ge -3.07 -0.37 0.00", "Ge -0.62 3.09 0.00", "Ge 0.53 -2.87 -2.03", "Ge 0.53 -2.87 2.03", "Ge 2.93 0.53 -2.03", "Ge 2.93 0.53 2.03", "Ge 1.71 -3.63 0.00", "Ge 4.04 -0.34 0.00", "Ge -0.65 0.51 4.05", "Ge -0.65 0.52 -4.05", "Ge -3.09 -2.86 0.00", "Ge 1.71 3.93 0.00"]}}, "notes_on_the_results": {"doubts": ["Atoms over two bonds from the defect moved by up to 0.8 Å, so the core has shifted or been rebuilt, and the value holds for one defect in each 16 Å of line.", "This form of the core is metastable, and its atoms have moved, so part of the binding may be its own fall towards a lower form.", "Our DFT code warned of gap_may_close in HSE06 and the dielectric-dependent r²SCAN hybrid."]}, "run_times": ["r²SCAN relaxation of the host alone in the dipole's cell, with a search for lower electronic states, in our DFT code (576 atoms): 386 s on 32 vCPUs (AMD EPYC).", "a search of a defect's sites and shapes, with the learned potential PET-MAD, 2 runs (576 atoms): 459 to 602 s each on 16 vCPUs (AMD EPYC).", "r²SCAN relaxation of the defect in the dipole's cell, with a search for lower electronic states, in our DFT code, 20 runs (577 atoms): 29 to 89 s each on one H100.", "relaxations with a learned potential, and not DFT, 8 runs (577 atoms): 4 to 27 s each on one shared H100.", "HSE06 single point of the defect in the dipole's cell, with a search for lower electronic states, in our DFT code, 3 runs (577 atoms): 55 to 60 s each on one H100.", "HSE06 single point of the host alone in the dipole's cell, with a search for lower electronic states, in our DFT code (576 atoms): 48 s on one H200.", "r²SCAN relaxation of carriers that the clean core traps, in the dipole's cell, with a search for lower electronic states, in our DFT code, 2 runs (576 atoms): 402 to 1,248 s each on 32 vCPUs (AMD EPYC).", "dielectric-dependent r²SCAN hybrid single point of the defect in the dipole's cell, with a search for lower electronic states, in our DFT code (577 atoms): 70 s on one H100.", "dielectric-dependent r²SCAN hybrid single point of the host alone in the dipole's cell, with a search for lower electronic states, in our DFT code (576 atoms): 57 s on one H200.", "r²SCAN relaxation of the host alone in the perfect supercell, with a search for lower electronic states, in our DFT code (576 atoms): 359 s on 32 vCPUs (AMD EPYC).", "r²SCAN relaxation of the defect in the perfect supercell, with a search for lower electronic states, in our DFT code, 5 runs (577 atoms): 499 to 752 s each on 32 vCPUs (AMD EPYC, Intel Xeon).", "HSE06 single point of the defect in the perfect supercell, with a search for lower electronic states, in our DFT code (577 atoms): 49 s on one H200.", "HSE06 single point of the host alone in the perfect supercell, with a search for lower electronic states, in our DFT code (576 atoms): 46 s on one H200.", "HSE06 single point of the defect in the perfect supercell, with a search for lower electronic states, in our DFT code (577 atoms): 48 s on one H100.", "dielectric-dependent r²SCAN hybrid single point of the defect in the perfect supercell, with a search for lower electronic states, in our DFT code (577 atoms): 61 s on one H100.", "dielectric-dependent r²SCAN hybrid single point of the host alone in the perfect supercell, with a search for lower electronic states, in our DFT code (576 atoms): 62 s on one H200."]}